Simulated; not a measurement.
{"material": "amorphous In₁₃Te₈₇", "family": "selector and phase-change alloys", "design": {"base": "Te", "second": "In", "second_percent": 13, "third": null, "third_percent": 0, "fourth": null, "fourth_percent": 0}, "nominal_atomic_percent": {"In": 13.0, "Te": 87.0}, "method": "One cell of this glass, which learned potentials quenched from the melt and DFT then relaxed. One cell's values scatter about the glass's. The melts were cooled under a load, which was chosen to bring six trial glasses near their measured densities. So fast a quench leaves more disorder than a real glass has, and the composition may really crystallise or unmix. VASP then calculated the cells in r²SCAN+rVV10 at one k-point, without spin. A cell counts as relaxed if no force is over 0.15 eV/Å. A learned potential proposes how the ions follow a strain or a field, and directions in which it slides are pinned. That can leave one cell's modulus a fifth too high. The moduli are Voigt's averages, an upper bound. Neighbours are counted within 0.4 Å of the sum of their covalent radii but not across four-membered rings, and their means are over the atoms. The mean bond length averages each kind of bond's median. The formation energy is from the elements' crystals and molecules, whose runs had their own cutoff and k-meshes, with no correction. The electrons' responses are plain r²SCAN's. The spectrum is of independent electrons on a finer mesh, with the empty bands raised by HSE06's shift. Tauc's line is fitted where α is 100,000 to 400,000 per cm. The index is at 1550 nm, from that spectrum alone. The index leaves out the defects' absorption, below the Tauc gap or under 0.25 eV in r²SCAN. A nearly gapless cell's index can be a fifth from the others'.", "check_against_measurements": {"summary": "Against measurements on chalcogenide films and glasses, this method's mean error, and its root-mean-square error in a change, were: density 3% low and 4% (32 cases, and 1 with no value); Young's modulus 14% low and 20% (32 cases); index 7% high and 11% (18 cases); dielectric constant κ 4% high and 24% (8 cases, and 2 with no value); Tauc gap 22% low and 29% (27 cases). Over amorphous materials of all sorts, they were 1% high and 2% for 50 bond lengths, and 1% high and 13% for 53 coordination numbers. Between like materials the Tauc gap did no better than predicting no change. There were too few cases to judge dielectric constant κ. No formation energy or thermal conductivity was compared.", "properties": {"density": {"bar": "met", "least_change_taken_as_resolved": "10%"}, "Young's modulus": {"bar": "missed, with an error in a change of 20%, against a bar of 13% and 44% for predicting no change", "least_change_taken_as_resolved": "22%"}, "refractive index": {"bar": "missed, with an error in a change of 11%, against a bar of 3.5% and 22% for predicting no change", "least_change_taken_as_resolved": "13%"}, "mean bond length": {"bar": "missed, with an error in a change of 2.7% among films, against a bar of 2% and 22% for predicting no change", "least_change_taken_as_resolved": "4%"}, "mean coordination number": {"bar": "missed, with an error in a change of 13% (15% among films), against a bar of 10% and 69% for predicting no change", "least_change_taken_as_resolved": "17%"}}, "failed": {"Tauc gap, between like materials": "an error in a change of 29%, against a bar of 9% and 24% for predicting no change"}}, "atoms_in_the_cell": {"In": 12, "Te": 85}, "density_g_per_cm3": 5.807, "youngs_modulus_gpa": 21.236, "mean_coordination": 2.598, "mean_bond_length_angstrom": 2.853, "formation_energy_ev_per_atom": -0.014, "bulk_modulus_gpa": 16.641, "shear_modulus_gpa": 8.248, "failures": [], "structure_from_the_learned_potential": {"cubic_cell_side_angstrom": 14.968, "positions_angstrom": {"In": [[10.96, 13.832, 0.589], [7.789, 6.71, 14.304], [0.449, 6.53, 4.343], [13.576, 9.81, 2.61], [1.399, 1.404, 4.763], [6.798, 9.158, 11.475], [1.967, 11.397, 13.542], [6.301, 0.389, 13.547], [2.327, 10.208, 3.314], [0.326, 3.471, 1.637], [9.827, 6.106, 4.961], [13.14, 2.938, 4.909]], "Te": [[6.41, 4.931, 6.915], [9.22, 10.14, 4.485], [13.799, 3.716, 14.035], [12.735, 9.269, 5.217], [3.288, 11.688, 6.613], [6.452, 10.234, 8.928], [2.79, 5.326, 9.228], [0.355, 3.265, 6.611], [10.542, 12.317, 13.202], [9.524, 3.578, 3.737], [7.052, 4.206, 0.866], [6.139, 1.177, 4.19], [14.487, 12.362, 1.927], [3.521, 14.897, 12.87], [7.588, 11.846, 2.926], [6.207, 11.418, 13.273], [6.267, 5.806, 9.628], [2.079, 2.531, 12.864], [6.579, 4.982, 3.543], [9.762, 7.941, 2.733], [8.824, 0.569, 1.075], [3.013, 2.416, 2.657], [5.838, 14.733, 1.264], [4.662, 13.692, 4.805], [10.027, 3.897, 8.526], [0.841, 8.808, 13.289], [7.178, 2.893, 12.738], [9.513, 12.886, 6.53], [3.395, 9.18, 9.678], [10.283, 5.441, 0.375], [4.416, 6.677, 3.18], [7.587, 13.475, 11.931], [14.168, 1.056, 3.002], [0.916, 12.349, 4.453], [12.374, 0.14, 11.616], [8.738, 10.556, 14.83], [9.35, 8.658, 12.693], [1.208, 5.448, 12.783], [8.974, 1.174, 9.783], [9.104, 14.084, 3.902], [0.89, 8.189, 2.005], [14.527, 5.673, 9.996], [12.812, 6.394, 14.4], [8.986, 5.546, 10.458], [3.827, 3.167, 7.804], [9.87, 11.501, 9.671], [5.518, 6.859, 12.544], [0.372, 8.326, 6.418], [6.814, 8.564, 1.383], [4.472, 3.75, 14.369], [5.382, 2.701, 10.207], [13.327, 5.158, 3.127], [11.829, 9.174, 0.51], [3.518, 11.498, 1.007], [4.344, 9.563, 5.13], [2.752, 4.957, 4.709], [4.198, 0.121, 10.14], [10.079, 1.741, 12.337], [11.767, 12.969, 3.097], [11.372, 0.062, 8.831], [0.692, 8.98, 10.528], [9.016, 9.052, 8.401], [13.575, 11.909, 6.829], [1.049, 2.011, 10.241], [7.631, 7.359, 6.199], [7.111, 13.698, 7.604], [0.13, 13.163, 12.276], [12.07, 8.238, 8.4], [13.218, 0.276, 14.517], [14.538, 14.31, 8.177], [2.938, 14.88, 1.193], [6.975, 1.395, 6.849], [2.413, 5.443, 0.387], [3.048, 0.056, 6.569], [10.632, 1.965, 5.749], [12.575, 11.095, 9.438], [12.312, 7.118, 10.993], [11.491, 2.54, 0.237], [3.131, 7.333, 7.307], [12.988, 10.84, 13.507], [1.357, 12.875, 9.772], [3.87, 11.534, 11.44], [4.46, 8.973, 14.786], [11.8, 5.674, 6.949], [13.481, 3.04, 10.313]]}}, "structure_relaxed_by_dft": {"cubic_cell_side_angstrom": 15.176, "positions_angstrom": {"In": [[11.189, 13.906, 0.616], [7.77, 6.709, 14.504], [0.524, 6.673, 4.369], [13.852, 9.953, 2.598], [1.421, 1.476, 4.752], [6.815, 9.296, 11.648], [1.976, 11.497, 13.687], [6.282, 0.368, 13.778], [2.378, 10.369, 3.253], [0.302, 3.566, 1.57], [9.85, 6.268, 5.032], [13.414, 3.085, 4.868]], "Te": [[6.618, 5.102, 7.096], [9.293, 10.174, 4.576], [13.821, 3.779, 14.156], [13.064, 9.477, 5.28], [3.35, 11.826, 6.545], [6.551, 10.474, 9.145], [2.852, 5.382, 9.257], [0.394, 3.357, 6.614], [10.723, 12.362, 13.47], [9.573, 3.694, 3.923], [6.924, 4.189, 0.674], [6.152, 1.429, 4.53], [14.694, 12.575, 1.999], [3.479, 15.121, 13.064], [7.664, 11.918, 3.136], [6.241, 11.559, 13.463], [6.559, 5.791, 9.765], [1.884, 2.502, 13.107], [6.575, 5.116, 3.323], [9.949, 8.039, 2.747], [9.05, 0.413, 1.348], [2.996, 2.634, 2.692], [5.792, 15.159, 1.356], [4.88, 14.064, 5.087], [10.271, 3.957, 8.606], [0.884, 8.907, 13.412], [7.249, 2.841, 12.865], [10.257, 13.466, 6.92], [3.4, 9.222, 9.765], [10.447, 5.534, 0.493], [4.456, 6.849, 3.114], [7.649, 13.627, 12.211], [14.37, 1.128, 2.971], [1.072, 12.496, 4.529], [12.492, 15.13, 11.946], [8.832, 10.609, 15.005], [9.369, 8.706, 12.928], [1.057, 5.451, 12.96], [9.231, 1.197, 9.943], [9.212, 14.208, 3.822], [0.946, 8.293, 1.98], [14.595, 5.571, 10.07], [12.906, 6.45, 14.611], [9.253, 5.49, 10.666], [3.82, 3.184, 7.93], [10.144, 11.445, 10.092], [5.459, 7.06, 12.737], [0.409, 8.507, 6.433], [6.859, 8.676, 1.325], [4.384, 3.709, 14.317], [5.186, 2.774, 10.388], [13.591, 5.315, 3.101], [12.029, 9.315, 0.549], [3.494, 11.68, 0.939], [4.39, 9.682, 5.072], [2.856, 5.136, 4.743], [4.158, 0.128, 10.357], [10.182, 1.573, 12.602], [12.014, 13.082, 3.135], [11.637, 0.018, 8.949], [0.728, 8.911, 10.632], [9.089, 9.269, 8.537], [13.813, 12.105, 6.998], [0.96, 2.046, 10.425], [7.622, 7.561, 6.187], [7.66, 13.897, 7.594], [0.212, 13.4, 12.469], [12.17, 8.356, 8.433], [13.328, 0.327, 14.749], [14.772, 14.493, 8.386], [2.969, 0.072, 1.256], [7.278, 1.419, 7.081], [2.393, 5.501, 0.259], [2.898, 15.172, 6.637], [10.929, 2.156, 5.797], [12.817, 11.145, 9.58], [12.56, 7.226, 10.988], [11.618, 2.596, 0.334], [3.271, 7.44, 7.429], [13.173, 10.897, 13.673], [1.389, 13.03, 9.979], [3.929, 11.692, 11.63], [4.524, 9.124, 14.898], [11.897, 5.84, 6.967], [13.535, 2.928, 10.42]]}}, "run_times": ["melt and quench on a learned NEP in LAMMPS, and an anneal on PET-MAD-S 1.6, 6 runs (97 to 104 atoms): 841 to 1,400 s each on 4 vCPUs (AMD EPYC).", "r²SCAN+rVV10 relaxation in VASP, 6 runs (97 to 104 atoms): 944 to 2,970 s each on 16 vCPUs (AMD EPYC, Intel Xeon).", "a step, with no result, 4 runs: 78 to 125 s each on 16 vCPUs (AMD EPYC, Intel Xeon).", "r²SCAN+rVV10 elastic constants in VASP, 6 runs (97 to 104 atoms): 1,233 to 1,975 s each on 16 vCPUs (AMD EPYC).", "HSE06 levels in VASP, 4 runs (97 to 104 atoms): 172 to 334 s each on 16 vCPUs (AMD EPYC, Intel Xeon).", "r²SCAN optical spectrum in VASP, 4 runs (97 to 104 atoms): 525 to 1,169 s each on 16 vCPUs (AMD EPYC, Intel Xeon)."]}